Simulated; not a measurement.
{"material": "amorphous Si₂₃Ge₂₂S₅₅", "family": "infrared chalcogenide glasses", "design": {"base": "S", "second": "Si", "second_percent": 23, "third": "Ge", "third_percent": 22, "fourth": null, "fourth_percent": 0}, "nominal_atomic_percent": {"Ge": 22.0, "S": 55.0, "Si": 23.0}, "method": "One cell of this glass, which learned potentials quenched from the melt and DFT then relaxed. One cell's values scatter about the glass's. The melts were cooled under a load, which was chosen to bring six trial glasses near their measured densities. So fast a quench leaves more disorder than a real glass has, and the composition may really crystallise or unmix. VASP then calculated the cells in r²SCAN+rVV10 at one k-point, without spin. A cell counts as relaxed if no force is over 0.15 eV/Å. A learned potential proposes how the ions follow a strain or a field, and directions in which it slides are pinned. That can leave one cell's modulus a fifth too high. The moduli are Voigt's averages, an upper bound. Neighbours are counted within 0.4 Å of the sum of their covalent radii but not across four-membered rings, and their means are over the atoms. The mean bond length averages each kind of bond's median. The formation energy is from the elements' crystals and molecules, whose runs had their own cutoff and k-meshes, with no correction. The electrons' responses are plain r²SCAN's. The spectrum is of independent electrons on a finer mesh, with the empty bands raised by HSE06's shift. Tauc's line is fitted where α is 100,000 to 400,000 per cm. The index is at 1550 nm, from that spectrum alone. The index leaves out the defects' absorption, below the Tauc gap or under 0.25 eV in r²SCAN. A nearly gapless cell's index can be a fifth from the others'.", "check_against_measurements": {"summary": "Against measurements on chalcogenide films and glasses, this method's mean error, and its root-mean-square error in a change, were: density 3% low and 4% (32 cases, and 1 with no value); Young's modulus 14% low and 20% (32 cases); index 7% high and 11% (18 cases); dielectric constant κ 4% high and 24% (8 cases, and 2 with no value); Tauc gap 22% low and 29% (27 cases). Over amorphous materials of all sorts, they were 1% high and 2% for 50 bond lengths, and 1% high and 13% for 53 coordination numbers. Between like materials the Tauc gap did no better than predicting no change. There were too few cases to judge dielectric constant κ. No formation energy or thermal conductivity was compared.", "properties": {"density": {"bar": "met", "least_change_taken_as_resolved": "10%"}, "Young's modulus": {"bar": "missed, with an error in a change of 20%, against a bar of 13% and 44% for predicting no change", "least_change_taken_as_resolved": "22%"}, "refractive index": {"bar": "missed, with an error in a change of 11%, against a bar of 3.5% and 22% for predicting no change", "least_change_taken_as_resolved": "13%"}, "mean bond length": {"bar": "missed, with an error in a change of 2.7% among films, against a bar of 2% and 22% for predicting no change", "least_change_taken_as_resolved": "4%"}, "mean coordination number": {"bar": "missed, with an error in a change of 13% (15% among films), against a bar of 10% and 69% for predicting no change", "least_change_taken_as_resolved": "17%"}}, "failed": {"Tauc gap, between like materials": "an error in a change of 29%, against a bar of 9% and 24% for predicting no change"}}, "atoms_in_the_cell": {"Ge": 22, "S": 55, "Si": 23}, "density_g_per_cm3": 2.487, "youngs_modulus_gpa": 15.584, "mean_coordination": 2.84, "mean_bond_length_angstrom": 2.247, "formation_energy_ev_per_atom": -0.408, "refractive_index": 2.362, "tauc_gap_ev": 1.599, "bulk_modulus_gpa": 12.55, "shear_modulus_gpa": 6.026, "electronic_dielectric_constant": 5.332, "hse06_gap_between_levels_at_gamma_ev": 1.161, "failures": [], "structure_from_the_learned_potential": {"cubic_cell_side_angstrom": 13.875, "positions_angstrom": {"Ge": [[10.922, 4.2, 13.087], [12.014, 3.871, 10.836], [12.719, 1.156, 7.939], [5.954, 7.415, 2.235], [1.997, 1.629, 13.26], [13.091, 7.933, 8.725], [13.797, 4.913, 9.494], [0.653, 2.82, 8.39], [9.452, 6.465, 9.083], [1.418, 5.141, 11.443], [3.048, 3.323, 11.642], [9.861, 7.258, 11.431], [10.95, 2.941, 7.517], [9.87, 1.898, 13.142], [2.363, 9.675, 12.435], [9.966, 4.056, 9.508], [8.743, 9.307, 12.494], [2.539, 1.784, 9.757], [11.066, 7.138, 7.234], [12.194, 6.048, 0.424], [0.38, 4.733, 13.648], [7.92, 8.42, 0.921]], "S": [[0.039, 10.024, 12.055], [7.472, 9.949, 5.393], [4.542, 6.841, 0.461], [3.8, 4.704, 8.605], [7.163, 9.502, 9.071], [3.074, 10.957, 10.486], [2.022, 9.662, 4.568], [10.551, 12.993, 1.257], [9.659, 7.546, 2.125], [1.027, 0.167, 5.738], [3.619, 12.332, 13.664], [13.567, 7.401, 4.529], [8.713, 6.088, 5.206], [5.243, 3.728, 11.793], [4.778, 10.841, 6.936], [1.886, 7.425, 11.21], [8.052, 10.57, 1.731], [10.344, 4.319, 3.017], [9.094, 5.48, 12.555], [3.111, 6.439, 3.741], [9.817, 13.769, 8.263], [1.527, 0.159, 11.276], [1.208, 8.13, 7.644], [7.805, 0.965, 3.067], [9.431, 2.582, 5.868], [10.026, 12.729, 11.275], [0.018, 12.905, 2.513], [11.738, 4.901, 6.441], [11.416, 10.357, 2.945], [1.336, 7.92, 1.428], [12.205, 6.869, 11.947], [5.559, 3.96, 5.365], [3.105, 2.124, 3.717], [12.139, 1.491, 10.308], [6.949, 5.286, 2.266], [2.088, 4.429, 1.222], [11.5, 13.561, 4.626], [1.572, 3.683, 6.475], [6.838, 3.755, 8.573], [4.991, 0.074, 11.222], [5.172, 12.36, 3.738], [5.984, 7.275, 7.049], [7.249, 13.261, 13.75], [6.051, 6.677, 10.567], [13.771, 2.568, 13.278], [12.967, 10.546, 6.115], [12.83, 11.989, 9.288], [10.745, 9.914, 13.431], [13.611, 2.398, 3.748], [8.813, 2.295, 10.748], [8.09, 2.837, 0.333], [10.228, 10.285, 8.365], [4.364, 1.496, 7.127], [7.219, 13.386, 6.051], [4.966, 1.466, 0.847]], "Si": [[5.495, 4.721, 9.95], [10.706, 12.104, 9.324], [12.397, 10.199, 8.154], [7.162, 7.359, 8.866], [10.041, 4.452, 5.113], [7.077, 1.164, 1.07], [4.76, 1.986, 5.054], [10.091, 10.887, 1.316], [2.848, 6.375, 1.602], [13.47, 0.313, 4.153], [6.156, 11.625, 5.492], [3.258, 12.718, 11.558], [6.226, 0.277, 4.315], [8.813, 5.855, 3.035], [1.432, 2.167, 5.038], [1.525, 7.857, 3.549], [5.221, 13.719, 13.34], [5.086, 3.497, 7.38], [13.742, 8.201, 11.063], [6.324, 9.378, 7.111], [0.457, 8.939, 5.837], [11.835, 12.418, 2.843], [10.119, 0.711, 10.216]]}}, "structure_relaxed_by_dft": {"cubic_cell_side_angstrom": 13.882, "positions_angstrom": {"Ge": [[10.989, 4.294, 13.072], [12.048, 3.895, 10.842], [12.78, 1.057, 7.962], [5.722, 7.312, 2.426], [1.932, 1.612, 13.38], [13.109, 8.052, 8.644], [0.099, 4.799, 9.578], [0.687, 2.754, 8.342], [9.46, 6.389, 8.806], [1.576, 5.175, 11.542], [3.122, 3.327, 11.804], [10.041, 7.2, 11.1], [11.079, 2.887, 7.445], [9.902, 2.028, 13.199], [2.45, 9.607, 12.403], [10.07, 4.034, 9.395], [8.92, 8.639, 12.788], [2.477, 1.886, 9.854], [11.168, 7.12, 7.038], [12.22, 6.181, 0.372], [0.345, 4.772, 13.643], [7.719, 8.404, 1.256]], "S": [[0.112, 9.964, 12.101], [7.625, 10.017, 5.447], [4.44, 6.692, 0.564], [3.814, 4.628, 8.598], [7.211, 9.443, 9.081], [3.132, 10.999, 10.498], [2.024, 9.787, 4.537], [10.565, 12.885, 1.11], [9.502, 7.634, 2.446], [0.845, 0.173, 5.772], [3.662, 12.426, 13.692], [13.556, 7.537, 4.604], [8.608, 5.861, 5.335], [5.345, 3.672, 11.771], [4.886, 10.905, 6.923], [1.971, 7.439, 11.058], [7.975, 10.632, 1.648], [10.294, 4.346, 2.989], [9.167, 5.723, 12.562], [3.045, 6.49, 3.828], [9.832, 13.815, 8.304], [1.541, 0.18, 11.351], [1.271, 8.323, 7.634], [7.781, 1.137, 3.028], [9.551, 2.449, 5.818], [10.02, 12.79, 11.316], [13.835, 12.873, 2.532], [11.83, 4.843, 6.294], [11.307, 10.337, 2.983], [1.279, 7.957, 1.482], [12.298, 6.897, 11.83], [5.431, 3.885, 5.336], [3.02, 1.914, 3.702], [12.177, 1.517, 10.393], [6.891, 5.279, 2.322], [1.845, 4.447, 1.437], [11.347, 13.59, 4.512], [1.586, 3.65, 6.426], [6.839, 3.601, 8.503], [4.994, 0.135, 11.199], [5.305, 12.349, 3.698], [5.985, 7.325, 6.981], [7.265, 13.44, 13.734], [6.13, 6.566, 10.486], [13.721, 2.586, 13.339], [12.963, 10.697, 6.127], [12.837, 11.983, 9.407], [10.715, 9.783, 13.439], [13.543, 2.38, 3.701], [8.875, 2.375, 10.771], [8.09, 3.001, 0.293], [10.237, 10.333, 8.42], [4.33, 1.384, 7.107], [7.308, 13.465, 6.0], [4.947, 1.598, 0.804]], "Si": [[5.54, 4.607, 9.891], [10.71, 12.153, 9.381], [12.391, 10.296, 8.154], [7.161, 7.322, 8.783], [10.066, 4.346, 5.094], [7.058, 1.34, 1.03], [4.685, 1.894, 5.029], [10.046, 10.824, 1.313], [2.716, 6.35, 1.705], [13.344, 0.306, 4.135], [6.278, 11.676, 5.483], [3.298, 12.755, 11.583], [6.268, 0.304, 4.273], [8.722, 5.815, 3.172], [1.342, 2.126, 5.008], [1.497, 7.956, 3.593], [5.223, 13.842, 13.327], [5.054, 3.383, 7.355], [13.816, 8.23, 10.971], [6.399, 9.421, 7.1], [0.476, 9.104, 5.845], [11.774, 12.393, 2.791], [10.144, 0.764, 10.247]]}}, "run_times": ["melt and quench on a learned NEP in LAMMPS, and an anneal on PET-MAD-S 1.6, 6 runs (100 atoms): 1,039 to 1,468 s each on 4 vCPUs (AMD EPYC).", "r²SCAN+rVV10 relaxation in VASP, 6 runs (100 atoms): 209 to 1,482 s each on 16 vCPUs (AMD EPYC, Intel Xeon).", "r²SCAN response to a field in VASP, 4 runs (100 atoms): 1,541 to 2,451 s each on 16 vCPUs (AMD EPYC, Intel Xeon).", "r²SCAN+rVV10 elastic constants in VASP, 6 runs (100 atoms): 635 to 1,694 s each on 16 vCPUs (AMD EPYC, Intel Xeon).", "HSE06 levels in VASP, 4 runs (100 atoms): 88 to 168 s each on 16 vCPUs (AMD EPYC, Intel Xeon).", "r²SCAN optical spectrum in VASP, 4 runs (100 atoms): 525 to 818 s each on 16 vCPUs (AMD EPYC).", "r²SCAN+rVV10 force constants in VASP, with no result: 526 s on 16 vCPUs (AMD EPYC).", "r²SCAN+rVV10 force constants in VASP, 2 runs (100 atoms): 424 to 978 s each on 16 vCPUs (AMD EPYC, Intel Xeon)."]}